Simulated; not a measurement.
{"formula": "RbAuUSe3", "space_group": "Cmcm", "property": "magnetic ordering temperature, exchange couplings and magnons", "method": {"name": "r²SCAN linear response, with a classical Monte Carlo", "program": "The DFT code and UppASD 6.0.2", "known_error": "Our tests had too few crystals with such spins to give its error."}, "notes": ["These values belong to the calculated collinear order, which may well not be the real one, and another order would have others.", "The spins are turned slightly, with all the electrons free to relax, and the energy is mapped on E = −Σ J e·e over pairs of unit vectors, so a positive J favours parallel spins.", "The response is on a k-mesh of 96 points, with 132 empty bands and a smearing of 0.05 eV.", "The Curie–Weiss temperature is much rougher than an ordering temperature, and can have the wrong sign where couplings compete.", "With the same couplings, quantum spins S would have mean-field and Curie–Weiss temperatures (S + 1)/S times as large as these classical ones.", "The remaining notes are on the crystal's structure and ground state.", "A partly filled 5f shell has several states in r²SCAN, and a calculation can end in one that is up to 0.1 eV per atom above the lowest, with another gap and another ranking of the magnetic orders.", "The ground state's moments on uranium are the spins alone, without the orbital moments that spin–orbit coupling brings. The real moments on uranium, and their order, may be quite different, or they may vanish.", "r²SCAN puts the filled 5f levels of uranium too high and the empty ones too low, so the real gap may be much wider than r²SCAN's.", "r²SCAN+rVV10 can choose the wrong magnetic order, or give one to a crystal that really has none."], "caution": "Some of these results are doubtful; see the notes after them.", "values": {"curie_temperature_K": null}, "structure": {"cell": {"a": 4.171, "b": 15.013, "c": 10.738}, "sites": [["Rb", "4c", 0, 0.2517, 0.25], ["Au", "4c", 0, 0.5442, 0.25], ["U", "4a", 0, 0, 0], ["Se", "4c", 0, 0.9336, 0.25], ["Se", "8f", 0, 0.3707, 0.5438]], "relaxed_in": "r²SCAN+rVV10", "starting_structure": "a calculated one from the Materials Project"}, "ground_state": {"method": "r²SCAN+rVV10", "program": "dft", "energy_above_hull_meV_per_atom": 0, "magnetic_order": "ferromagnetic", "kind_of_order_is_decided_in_this_method": false}, "notes_on_the_results": {"notes": ["Because of the f moments of U, none of the figures below is given as a value.", "In this calculation it is an insulator. That is judged on a k-mesh, between whose points so narrow a gap may close. Its spins are U 2.00 μB, with what they induce around them. Spin–orbit coupling is left out, and the functional describes the f moments of U badly, so what follows may be far from the truth.", "The chief couplings in meV, each with the first atom's number of such neighbours: U–U +0.21 (2 at 4.17 Å), +4.30 (2 at 5.37 Å), +0.10 (4 at 6.80 Å), +0.03 (4 at 7.79 Å), −0.47 (2 at 8.34 Å).", "All of one atom's couplings add up to: U +8.58 meV. The model fades them out between 7 and 14 Å, and each sum is of the faded ones, though the chief couplings are given whole.", "Cooled in UppASD, the model ends in a spiral or canted state, 0.55 meV per spin below this order. That gain is 11.4% of the cooled state's energy. In that state the U–U pairs at 4.17 Å that are parallel in this order have a mean cosine of +0.22, and the U–U pairs at 8.34 Å that are parallel in this order have a mean cosine of −0.90.", "In a classical Monte Carlo (UppASD) the cooled state orders at 14 K, against 37 K in mean field. That state isn't the collinear order that was calculated. Couplings from small turns may not hold so far from the calculated order, so they suggest only that turning some spins would lower it. In one direction its order has next to no stiffness, since its layers or chains are hardly coupled or since couplings cancel, and a lone layer or chain of such spins never quite orders. So the Monte Carlo's figure is only an estimate: the temperature at which the order spreads across the finite sample that was simulated, or across one of its layers. Whether and where the real crystal orders would depend on its anisotropy and on quantum fluctuations, which are left out. The Curie–Weiss temperature is +33 K.", "In our tests this response put near neighbours' couplings up to about 4 meV too far in favour of the order that it started from. With couplings as weak as these, that can decide whether the order is stable, and raise its temperature and its magnons' energies and speeds.", "The remaining notes are on the crystal's structure and ground state.", "The magnetic order is undecided, since the lowest states are too close to rank with confidence.", "The magnetic order is in doubt, since the runs that ranked the orders may have filled the orbitals differently."]}, "run_times": {"this_property": ["r²SCAN single point (12 atoms, 81 k-points, spin-polarised, light settings): 54 s on 4 vCPUs (AMD EPYC).", "r²SCAN single point with exchange couplings (12 atoms, 96 k-points, spin-polarised): 7.7 min on 16 vCPUs (AMD EPYC).", "UppASD, classical Heisenberg Monte Carlo temperature scan with the model's ground state (2 spins and 74 couplings per cell, supercells of some thousands of spins): 60 s on 16 vCPUs (AMD EPYC).", "Together these used 2.4 vCPU-hours."]}}